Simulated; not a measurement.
{"title": "Selective deposition: a molecule's loss from a full layer of EtOH [ethanol] on a disordered RuO₂ layer on Ru(0001), with 3.8 OH per nm² (a model of ruthenium's native oxide), by heat", "notation": "A star marks what is bound to the surface. Where an atom or a bond is called the face's, it may be the layer's.", "scope": "Only a few sorts of loss were searched, and “the by-product” is whatever leaves the layer. The molecule's going back as it came isn't among them. No other isomer of what leaves was searched.", "series": [{"series": "Selective deposition: a molecule's loss from a layer of EtOH [ethanol] on each surface, by heat", "what_changes": "the surface"}, {"series": "Selective deposition: a molecule's loss from a layer of each inhibitor on a disordered RuO₂ layer on Ru(0001), with 3.8 OH per nm² (a model of ruthenium's native oxide), by heat", "what_changes": "the inhibitor"}], "method": {"slab": "The slab has 3 atomic layers of the metal, of which the lowest is held at the bulk's places, under 16 formula units of RuO₂ that a learned potential cooled from 1400 K. r²SCAN+rVV10 chose the places of three split water molecules, and then relaxed shaken forms and the potential's annealed ones, until 60 further shakes gained under 0.02 eV. It carries a layer of C₂H₅O from EtOH, held by O–Ru bonds, in place of some of the face's OH (EtOH + OH* → C₂H₅O* + H₂O), with 6 in the cell, or 3.8 per nm². Learned potentials proposed that packing, and it's full by our own criterion. For each sort of loss up to three molecules were tried, from the half that the potential finds better held (or the nearest pairs, for a disulfide), and the easiest is given. A weaker one may go sooner, and the last ones later. For this record DFT relaxed all but the 25 held atoms of the slab's 168 (Ru₉₁C₁₂H₃₀O₃₅), in a periodic cell of 13.49 by 13.49 Å at 120° (1.57 nm²) that is 27.5 Å high.", "dft": "Plane-wave PAW DFT, with a cutoff of 540 eV (around which the plane waves fade out), the single k-point (0.25, 0.25), Gaussian smearing of 0.2 eV and a dipole correction. Each gas is one molecule in a box, at the same cutoff. Structures were converged on r²SCAN+rVV10's own forces, to 0.03 eV/Å unless a doubt says otherwise, by our optimiser, in which a learned potential only chooses the next point. Each energy is then a single point with a search for lower electronic states, magnetic ones included. The values in optB88-vdW, rev-vdW-DF2 and RPBE are such single points on r²SCAN+rVV10's structures, and not those methods' own minima or saddles. RPBE has no dispersion term, so can put a state that dispersion binds, as it does a large adsorbed molecule, far too high.", "search_for_reactions": "The sorts of reaction were chosen by rule, from the molecule's groups and the face's sites. Each was searched with the potential PET-MAD (PET-MAD-S 1.6, learned from r²SCAN without spin), with D3(BJ) added, from many conformers at a few sites of each kind, by climbing from half-made bonds and by driving them. DFT followed the likeliest paths of the likeliest sorts, going by their tops and by how firmly their products are held. A product is its own path's, and a lower one may lie at another site. A saddle has a negative curvature in DFT, and was followed down on both sides. No barrier was searched for between the layer and a path's own start. A lower path, or another reaction altogether, may exist.", "warnings": "The optimiser's points go through the program's interface for dynamics, which can warn of a trajectory's energy whenever the search jumps to an unrelated structure. A real change of electronic state at a given structure shows against its single point, and is then listed as a doubt.", "states": "All of these are r²SCAN+rVV10's, unless a key names another method. An atom's number is its place in the cell, and a bonded neighbour is any atom within about 1.3 times the sum of the covalent radii, which at a saddle can be a mere contact. Energies count from the surface before the step, with any arriving gas far away. An imaginary wavenumber is from DFT's curvature along a direction that the optimiser's model gave, so its size is a lower limit. Atoms' moments are Hirshfeld's. Where a molecule has no bound empty level, its LUMO is a state of its box. The dipole is the whole cell's, and is positive where its positive end is on top. Lists of vibrations hold the other atoms still, and so can give a smaller imaginary one. Positions are those of the molecule and the atoms that hold it, with the vacuum along +z."}, "known_errors": ["This method's transition states missed our check against measurements: r²SCAN+rVV10 put 18 of 19, mostly of small molecules on silicon and metals, lower against the gas than experiments do, and was off by 0.38 eV on average (76% of their mean size, or 3.7 decades in a rate at 250 °C), and rev-vdW-DF2 by 0.30 eV (59%). A second check judged r²SCAN+rVV10's mean errors by pass marks that we fixed beforehand. Its measurements are mostly of small molecules, and its desorptions mostly of weakly bound ones, near 200 K. The 55 free-energy barriers to desorption from metals were 22% off, mostly too high, which passes, but is no better than guessing one value for all (rev-vdW-DF2 was 30% off, mostly too low, and misses). Without Au and Ag r²SCAN+rVV10's error is 32%, which would miss. The 31 on bare oxides and graphite were 18% off, which passes (rev-vdW-DF2 was 29% off, and misses). The 20 prefactors of desorption were 1.5 decades off, mostly too high, which only just passes, but is no better than guessing one value for all. The 16 free-energy barriers to a first reaction on metals were 26% off, mostly too low, which misses (rev-vdW-DF2 was 26% off, mostly too low, and misses). The 14 free-energy barriers to a layer's decomposition on metals were 51% off, mostly too high, which misses, and is no better than guessing one value for all (rev-vdW-DF2 was 50% off, and misses). The worst was four times too high, in a perfect layer that left its fragments no free site, and 3 more layers gave no value. The 10 chances that a precursor reacts at a collision were 4.2 decades off, too high in 8, which misses, and is no better than guessing one value for all (rev-vdW-DF2 was 4.0 decades off, too high in 8, and misses). About half of those references are our estimates from the dose that saturates a face, whereas the calculation is for its best site. The 12 chances that H₂ or CH₄ reacts at a collision with a metal were 1.6 decades off, too high in 12, which passes (rev-vdW-DF2 was 1.0 decades off, too high in 10, and passes). The 43 full layers' densities were 27% off, which misses. On metals the outcome was right for 42 of 43 molecules that react on heating, and 18 of 27 that leave whole, which misses. Another 5 of its slowest cases hadn't ended. No rate was checked for a precursor of Mo, Ru or Hf, on a native oxide, or for any precursor on a layer.", "Outside the rates, energies are electronic ones, extrapolated to no smearing, with no zero-point, thermal or entropy terms and no spin–orbit coupling. They hold for this slab and coverage, and the slab's size wasn't varied for this case.", "The layer is one small, perfect patch, and its neighbours' rearranging adds noise to every energy. A molecule beside a gap, a step or an earlier loss may go much sooner. One that has made further bonds to the face or to its neighbours, which this layer leaves out, may go much later.", "These are calculated steps on ideal slabs, and no forecast of whether or where a film grows, even where the methods agree. A rule that we built on such steps called 22 of 50 published cases of selective deposition rightly (44%), where always saying “no selectivity” gets 25."], "reactions": [{"sort": "loss of a β hydrogen", "equation": "C₂H₅O* → C₂H₄O + H*", "reacting_bonds": {"where_the_path's_search_began": "with that hydrogen brought to an O atom bonded to two Ru, for the third molecule that was tried", "bonds_to_break": ["C146–H151"], "pairs_that_the_search_drew_together": ["H151–O106"], "bonds_free_to_break_or_stay": ["O147–Ru89", "O147–Ru116"]}, "outcome": "One saddle was found on the path.", "reference": "Its energies count from another form of the surface, 0.07 eV below the prepared one in r²SCAN+rVV10.", "values": [{"quantity": "energy of the highest saddle, from the surface before it", "eV": {"r²SCAN+rVV10": 1.21, "optB88-vdW": 1.25, "rev-vdW-DF2": 1.2, "RPBE": 1.27}, "agreement": "The slab's 3 methods with dispersion agree on the sign, and span 0.05 eV, or 4% of r²SCAN+rVV10's value. RPBE, without dispersion, has the same sign as r²SCAN+rVV10."}, {"quantity": "reaction energy with all the products on the surface, from the surface before it", "eV": {"r²SCAN+rVV10": -0.33, "optB88-vdW": -0.13, "rev-vdW-DF2": -0.08, "RPBE": -0.25}, "agreement": "The slab's 3 methods with dispersion agree on the sign, and span 0.25 eV, or 76% of r²SCAN+rVV10's value. RPBE, without dispersion, has the same sign as r²SCAN+rVV10."}, {"quantity": "reaction energy with the by-product in the gas, from the surface before it", "eV": {"r²SCAN+rVV10": 0.83, "optB88-vdW": 0.87, "rev-vdW-DF2": 0.8, "RPBE": -0.43}, "agreement": "The slab's 3 methods with dispersion agree on the sign, and span 0.07 eV, or 8% of r²SCAN+rVV10's value. RPBE, without dispersion, has the opposite sign to r²SCAN+rVV10."}, {"quantity": "desorption energy of the by-product, which includes the surface's relaxation afterwards, with no barrier searched for", "eV": {"r²SCAN+rVV10": 1.16, "optB88-vdW": 1.0, "rev-vdW-DF2": 0.88, "RPBE": -0.18}, "agreement": "The slab's 3 methods with dispersion agree on the sign, and span 0.28 eV, or 24% of r²SCAN+rVV10's value. RPBE, without dispersion, has the opposite sign to r²SCAN+rVV10."}], "notes": ["The search met a form of the surface 0.07 eV below the one that it began from, and energies count from the lower. A state that doesn't share that form may be too high by about as much.", "In optB88-vdW the atoms' moments differ much from r²SCAN+rVV10's in the surface before the step, the saddle, the path's end and the surface after the step.", "In rev-vdW-DF2 the atoms' moments differ much from r²SCAN+rVV10's in the surface before the step, the saddle, the path's end and the surface after the step.", "In RPBE the atoms' moments differ much from r²SCAN+rVV10's in the surface before the step, the saddle, the path's end and the surface after the step."], "states": [{"state": "the path's start", "is": "a minimum", "energy_eV": 0.0, "lengths_Å": {"C146–H151": 1.1, "H151–O106": 2.77, "O147–Ru89": 2.16, "O147–Ru116": 2.08}}, {"state": "the saddle", "is": "a saddle", "energy_eV": 1.21, "lengths_Å": {"C146–H151": 1.39, "H151–O106": 1.22, "O147–Ru89": 2.22, "O147–Ru116": 2.12}, "imaginary_wavenumber_per_cm": 1670, "bonded_neighbours_Å": {"Ru89": "O109 1.85, O115 1.90, O106 1.97, O111 2.02, O139 2.06, O147 2.22", "O106": "H151 1.22, Ru89 1.97, Ru101 1.99", "Ru116": "O108 1.87, O77 1.92, O111 1.96, O109 1.98, O123 2.07, O147 2.12", "C146": "H152 1.09, H151 1.39, O147 1.36, C145 1.50", "O147": "C146 1.36, Ru116 2.12, Ru89 2.22", "H151": "O106 1.22, C146 1.39"}, "bader_charges_e": {"Ru89": 1.82, "O106": -0.92, "Ru116": 1.84, "C146": 0.48, "O147": -1.1, "H151": 0.37}, "moments_muB": {"cell": 0.84, "Ru89": -0.99, "O106": 0.09, "Ru116": 0.85, "C146": 0.22, "O147": 0.09, "H151": 0.04}, "work_function_eV": 4.46, "dipole_e_Å": 0.7}, {"state": "the path's end", "is": "a minimum", "energy_eV": -0.33, "lengths_Å": {"C146–H151": 4.43, "H151–O106": 0.97, "O147–Ru89": 3.02, "O147–Ru116": 2.1}, "bonded_neighbours_Å": {"Ru89": "O109 1.81, O115 1.91, O106 2.02, O111 2.03, O139 2.03", "O106": "H151 0.97, Ru89 2.02, Ru101 2.06", "Ru116": "O108 1.86, O77 1.95, O109 1.97, O111 1.98, O123 2.06, O147 2.10", "C146": "H152 1.10, O147 1.24, C145 1.47", "O147": "C146 1.24, Ru116 2.10", "H151": "O106 0.97"}, "bader_charges_e": {"Ru89": 1.77, "O106": -1.09, "Ru116": 1.81, "C146": 0.92, "O147": -1.17, "H151": 0.59}, "moments_muB": {"cell": -0.62, "Ru89": -1.3, "O106": -0.04, "Ru116": 0.69, "C146": -0.01, "O147": 0.0, "H151": -0.01}, "work_function_eV": 4.05, "dipole_e_Å": 1.05}, {"state": "the surface after the step", "is": "a minimum", "lengths_Å": {"H151–O106": 0.98}, "bonded_neighbours_Å": {"Ru89": "O109 1.86, O106 1.97, O115 2.01, O111 2.03, O139 2.06", "O106": "H151 0.98, Ru89 1.97, Ru101 2.05", "Ru116": "O108 1.82, O109 1.91, O77 1.91, O111 1.98, O123 2.08", "H151": "O106 0.98"}, "bader_charges_e": {"Ru89": 1.64, "O106": -1.03, "Ru116": 1.74, "H151": 0.61}, "moments_muB": {"cell": -1.06, "Ru89": -1.08, "O106": -0.04, "Ru116": -0.14, "H151": 0.0}, "work_function_eV": 4.63, "cell's_moment_by_method_muB": {"r²SCAN+rVV10": 1.1, "rev-vdW-DF2": 1.0, "optB88-vdW": 1.1, "RPBE": 1.2}, "dipole_e_Å": 0.55}, {"state": "the leaving gas", "is": "a molecule of C₂H₄O", "bonded_neighbours_Å": {"C146": "H152 1.11, O147 1.20, C145 1.50", "O147": "C146 1.20"}, "bader_charges_e": {"C146": 1.09, "O147": -1.17}, "homo_lumo_gap_eV": {"r²SCAN+rVV10": 4.53}}], "vibrations_at_its_top": {"method": "r²SCAN+rVV10, harmonic, with imaginary wavenumbers written as negative", "moving_atoms": "C2H5O2", "zero_point_energy_less_the_reactants_eV": -0.18, "wavenumbers_per_cm": [3111, 3070, 3040, 2987, 1500, 1468, 1461, 1384, 1364, 1227, 1150, 1110, 1081, 923, 838, 576, 542, 515, 420, 352, 263, 256, 202, 172, 104, 75, -1671]}, "positions_Å": {"the saddle": "O77 12.23 1.24 12.04; Ru89 9.05 2.60 13.63; Ru101 8.19 5.91 13.27; O106 8.43 4.29 14.40; O108 13.26 3.06 13.94; O109 10.03 1.03 13.42; O111 10.66 3.38 12.70; O115 7.91 2.79 12.12; Ru116 11.70 2.05 13.69; O123 12.72 0.37 14.34; O139 7.31 1.70 14.26; C145 10.09 4.13 17.24; C146 10.51 4.03 15.80; O147 10.51 2.77 15.29; H148 10.84 3.67 17.89; H149 9.14 3.63 17.40; H150 9.99 5.18 17.52; H151 9.39 4.50 15.12; H152 11.36 4.65 15.49", "the surface after the step": "O77 11.88 1.16 12.20; Ru89 9.14 2.63 13.86; Ru101 8.17 5.90 13.21; O106 8.17 4.24 14.42; O108 13.47 2.92 14.01; O109 10.31 1.63 14.90; O111 10.82 3.75 13.68; O115 8.05 2.71 12.16; Ru116 11.86 2.07 13.87; O123 12.86 0.32 14.35; O139 7.39 1.61 14.23; H151 7.24 3.97 14.53"}}, {"sort": "loss of an alkene", "equation": "C₂H₅O* → C₂H₄ + O* + H*", "reacting_bonds": {"where_the_path's_search_began": "with a hydrogen going to an O atom bonded to two Ru, for the second molecule that was tried", "bonds_to_form": ["H164–O108"], "bonds_to_break": ["O163–C162", "C161–H164"]}, "outcome": "Two saddles were found on the path.", "doubts": ["Some of these results are doubtful; see the notes after them."], "reference": "Its energies count from another form of the surface, 0.07 eV below the prepared one in r²SCAN+rVV10.", "values": [{"quantity": "energy of the highest saddle, from the surface before it", "eV": {"r²SCAN+rVV10": 1.71, "optB88-vdW": 1.81, "rev-vdW-DF2": 1.83, "RPBE": 1.79}, "agreement": "The slab's 3 methods with dispersion agree on the sign, and span 0.12 eV, or 7% of r²SCAN+rVV10's value. RPBE, without dispersion, has the same sign as r²SCAN+rVV10."}, {"quantity": "reaction energy with all the products on the surface, from the surface before it", "eV": {"r²SCAN+rVV10": 1.12, "optB88-vdW": 1.16, "rev-vdW-DF2": 1.18, "RPBE": 0.75}, "agreement": "The slab's 3 methods with dispersion agree on the sign, and span 0.06 eV, or 5% of r²SCAN+rVV10's value. RPBE, without dispersion, has the same sign as r²SCAN+rVV10."}, {"quantity": "reaction energy with the by-product in the gas, from the surface before it", "eV": {"r²SCAN+rVV10": 1.38, "optB88-vdW": 1.49, "rev-vdW-DF2": 1.42, "RPBE": 0.66}, "agreement": "The slab's 3 methods with dispersion agree on the sign, and span 0.11 eV, or 8% of r²SCAN+rVV10's value. RPBE, without dispersion, has the same sign as r²SCAN+rVV10."}, {"quantity": "desorption energy of the by-product, which includes the surface's relaxation afterwards, with no barrier searched for", "eV": {"r²SCAN+rVV10": 0.25, "optB88-vdW": 0.33, "rev-vdW-DF2": 0.23, "RPBE": -0.09}, "agreement": "The slab's 3 methods with dispersion agree on the sign, and span 0.10 eV, or 40% of r²SCAN+rVV10's value. RPBE, without dispersion, has the opposite sign to r²SCAN+rVV10."}], "notes": ["The search met a form of the surface 0.07 eV below the one that it began from, and energies count from the lower. A state that doesn't share that form may be too high by about as much.", "In optB88-vdW the atoms' moments differ much from r²SCAN+rVV10's in the surface before the step, saddle 1, saddle 2, the path's end and the surface after the step.", "In rev-vdW-DF2 the atoms' moments differ much from r²SCAN+rVV10's in the surface before the step, saddle 1, saddle 2, the path's end and the surface after the step.", "In RPBE the atoms' moments differ much from r²SCAN+rVV10's in the surface before the step, saddle 1, saddle 2, the path's end and the surface after the step."], "states": [{"state": "saddle 2", "is": "a saddle", "energy_eV": 1.71, "lengths_Å": {"H164–O108": 0.97, "O163–C162": 1.89, "C161–H164": 3.24}, "angles_deg": {"C161–H164–O108": 82}, "imaginary_wavenumber_per_cm": 519, "bonded_neighbours_Å": {"O108": "H164 0.97, Ru110 2.05, Ru116 2.13", "C161": "H165 1.08, H166 1.08, C162 1.38", "C162": "H168 1.08, H167 1.09, C161 1.38", "O163": "Ru110 1.96, Ru104 2.01", "H164": "O108 0.97"}, "bader_charges_e": {"O108": -1.11, "C161": -0.03, "C162": 0.12, "O163": -0.81, "H164": 0.59}, "moments_muB": {"cell": 0.79, "O108": 0.04, "C161": -0.41, "C162": 0.02, "O163": -0.25, "H164": 0.0}, "work_function_eV": 4.59, "dipole_e_Å": 0.59}, {"state": "the path's end", "is": "a minimum", "energy_eV": 1.12, "lengths_Å": {"H164–O108": 0.97, "O163–C162": 3.37, "C161–H164": 3.34}, "bonded_neighbours_Å": {"O108": "H164 0.97, Ru110 2.07, Ru116 2.12", "C161": "H165 1.08, H166 1.08, C162 1.33", "C162": "H167 1.08, H168 1.08, C161 1.33", "O163": "Ru110 1.91, Ru104 1.93", "H164": "O108 0.97"}, "bader_charges_e": {"O108": -1.11, "C161": -0.05, "C162": -0.04, "O163": -0.81, "H164": 0.59}, "moments_muB": {"cell": 2.53, "O108": 0.05, "C161": 0.0, "C162": 0.0, "O163": 0.3, "H164": 0.0}, "work_function_eV": 4.8, "dipole_e_Å": 0.41}, {"state": "the surface after the step", "is": "a minimum", "lengths_Å": {"H164–O108": 0.97}, "bonded_neighbours_Å": {"O108": "H164 0.97, Ru110 2.06, Ru116 2.11", "O163": "Ru110 1.92, Ru104 1.92", "H164": "O108 0.97"}, "bader_charges_e": {"O108": -1.11, "O163": -0.8, "H164": 0.59}, "moments_muB": {"cell": 2.52, "O108": 0.05, "O163": 0.31, "H164": 0.0}, "work_function_eV": 4.8, "cell's_moment_by_method_muB": {"r²SCAN+rVV10": 2.5, "rev-vdW-DF2": 0.9, "optB88-vdW": 1.2, "RPBE": 1.5}, "dipole_e_Å": 0.41}], "notes_on_the_results": {"doubts": ["The single point of the path's end has a force of 0.17 eV/Å, where the run that made its structure had 0.03."]}}], "other_sorts_that_were_searched": [{"sort": "O–C scission", "equation": "C₂H₅O* → C₂H₅* + O*", "outcome": "The potential ranked it behind those above, so DFT didn't follow it."}], "rates": {"about": "Rates are by transition-state theory, from each named method's energies on r²SCAN+rVV10's structures, with a value for each temperature. The spread is the range of the methods' logarithms. rev-vdW-DF2 and optB88-vdW are close kin, so their agreement shows little. Gases are ideal, with their translation, rigid rotation, symmetry number and spin. Calculated vibrations are r²SCAN+rVV10's harmonic ones, of the whole molecule and of the surface's light atoms that it engages. A small imaginary one counts as real, and any under 50 cm⁻¹ is raised to that. Estimated vibrations come from a rule of ours, which turns a gas's rigid motions into soft vibrations and is fitted to calculated ones, so their prefactors are only typical ones. On 919 calculated states, most of them outside that fit, it misses the free energy's thermal part by 12% on average (about 13-fold in a rate at 280 °C), and by far more with bulky ligands, so it's shifted to match a like calculated state where there is one. Every site is taken to cover 0.2 nm², to match the calculated one, to ignore its neighbours and to trap each molecule that strikes it while it's empty. Desorption follows from that by detailed balance. “At once” marks a constant over kT/h, about 10¹³ s⁻¹, where this theory fails and no spread is given. A reaction's rate is how fast an unreacted site is converted for good, if that were its only reaction. A layer's group that leaves as a molecule counts as lost only once it's in the gas. Tunnelling, other conformers and a weakly bound molecule's free gliding are left out, so the spread isn't the whole error. These are single steps on an ideal face, and not rates of growth.", "celsius": [150, 250, 350, 450], "reactions": [{"equation": "C₂H₅O* → C₂H₄O + H*", "vibrations": "calculated", "over_its_transition_state": {"log10_prefactor_per_second_at_250_C": 13.2, "arrhenius_activation_energy_eV_at_250_C": {"r²SCAN+rVV10": 1.07, "rev-vdW-DF2": 1.06, "optB88-vdW": 1.11}, "log10_rate_constant_per_second": {"r²SCAN+rVV10": [0.4, 2.9, 4.5, 5.7], "rev-vdW-DF2": [0.6, 3.0, 4.6, 5.8], "optB88-vdW": [0.0, 2.5, 4.2, 5.5], "spread": [0.6, 0.5, 0.4, 0.3]}}, "log10_reverse_rate_constant_per_second": {"r²SCAN+rVV10": [-4.6, -1.4, 0.7, 2.3], "rev-vdW-DF2": [-1.5, 1.1, 2.8, 4.1], "optB88-vdW": [-2.7, 0.1, 2.0, 3.4], "spread": [3.1, 2.5, 2.1, 1.8]}, "desorption_of_its_by_product": {"log10_prefactor_per_second_at_250_C": 16.9, "arrhenius_activation_energy_eV_at_250_C": {"r²SCAN+rVV10": 1.04, "rev-vdW-DF2": 0.76, "optB88-vdW": 0.88}, "log10_rate_constant_per_second": {"r²SCAN+rVV10": [4.5, 6.9, 8.5, 9.6], "rev-vdW-DF2": [7.9, 9.6, 10.8, 11.6], "optB88-vdW": [6.4, 8.5, 9.8, 10.7], "spread": [3.4, 2.7, 2.3, 2.0]}}, "log10_rate_per_site_per_second_if_it_were_the_only_reaction": {"r²SCAN+rVV10": [0.4, 2.9, 4.5, 5.7], "rev-vdW-DF2": [0.6, 3.0, 4.6, 5.8], "optB88-vdW": [0.0, 2.5, 4.2, 5.5], "spread": [0.6, 0.5, 0.4, 0.3]}}, {"equation": "C₂H₅O* → C₂H₄ + O* + H*", "vibrations": "estimated", "over_its_transition_state": {"log10_prefactor_per_second_at_250_C": 13.2, "log10_rate_constant_per_second": {"r²SCAN+rVV10": [-6.1, -2.4, 0.1, 1.9], "rev-vdW-DF2": [-7.6, -3.6, -0.9, 1.1], "optB88-vdW": [-7.3, -3.4, -0.7, 1.2], "spread": [1.5, 1.2, 1.0, 0.8]}}, "log10_rate_per_site_per_second_if_it_were_the_only_reaction": {"r²SCAN+rVV10": [-6.1, -2.4, 0.1, 1.9], "rev-vdW-DF2": [-7.6, -3.6, -0.9, 1.1], "optB88-vdW": [-7.3, -3.4, -0.7, 1.2], "spread": [1.5, 1.2, 1.0, 0.8]}}]}, "notes_on_the_results": {"doubts": ["This is one patch of 1.6 nm², whose sites differ from each other and from other patches', and it has many forms of much the same energy. Its thickness and oxygen content were set, and not calculated. In r²SCAN+rVV10 some of its Ru have weak moments, which weren't checked against a measurement."]}, "run_times": ["r²SCAN+rVV10 relaxation, with the learned potential PET-MAD choosing the steps, 4 runs (162 to 168 atoms): 1,178 to 2,997 s each on 16 vCPUs (AMD EPYC, Intel Xeon).", "r²SCAN+rVV10 single point, with a search for lower electronic states, 13 runs (161 to 168 atoms): 841 to 1,865 s each on 16 vCPUs (AMD EPYC, Intel Xeon).", "search for the step's paths with the learned potential PET-MAD and D3(BJ), 3 runs (168 atoms): 3,187 to 3,634 s each on 32 vCPUs (AMD EPYC 9755).", "a run of the DFT code that needed more memory, 3 runs (161 to 168 atoms): 3,753 to 7,364 s each on 16 vCPUs (AMD EPYC, Intel Xeon).", "r²SCAN+rVV10 search for saddles and their ends in the DFT code, with the learned potential PET-MAD choosing the steps, 2 runs (168 atoms): 6,651 to 16,235 s each on 32 vCPUs (AMD EPYC, Intel Xeon).", "r²SCAN+rVV10 relaxation, with the learned potential PET-MAD choosing the steps (161 atoms): 2,051 s on 32 vCPUs (AMD EPYC).", "r²SCAN+rVV10 relaxation of a molecule in the DFT code, with the learned potential PET-MAD choosing the steps, 2 runs (6 to 7 atoms): 16 to 31 s each on 8 vCPUs (AMD EPYC, Intel Xeon).", "r²SCAN+rVV10 single point of a molecule in the DFT code, with a search for lower electronic states, 2 runs (6 to 7 atoms): 16 to 49 s each on 8 vCPUs (AMD EPYC, Intel Xeon).", "rev-vdW-DF2 single point of a molecule in the DFT code, with a search for lower electronic states, 2 runs (6 to 7 atoms): 13 to 15 s each on 8 vCPUs (AMD EPYC).", "optB88-vdW single point of a molecule in the DFT code, with a search for lower electronic states, 2 runs (6 to 7 atoms): 14 to 16 s each on 8 vCPUs (AMD EPYC).", "RPBE single point of a molecule in the DFT code, with a search for lower electronic states, 2 runs (6 to 7 atoms): 7 to 9 s each on 8 vCPUs (AMD EPYC).", "rev-vdW-DF2 single point, with a search for lower electronic states, 2 runs (168 atoms): 572 to 640 s each on 16 vCPUs (Intel Xeon).", "optB88-vdW single point, with a search for lower electronic states, 2 runs (168 atoms): 450 to 498 s each on 16 vCPUs (AMD EPYC, Intel Xeon).", "RPBE single point, with a search for lower electronic states, 2 runs (168 atoms): 531 to 554 s each on 16 vCPUs (AMD EPYC, Intel Xeon).", "rev-vdW-DF2 single points on 3 structures in the DFT code, with a search for lower electronic states (168 atoms): 1,828 s on 16 vCPUs (Intel Xeon).", "optB88-vdW single points on 3 structures in the DFT code, with a search for lower electronic states (168 atoms): 1,895 s on 16 vCPUs (Intel Xeon).", "RPBE single points on 3 structures in the DFT code, with a search for lower electronic states (168 atoms): 1,403 s on 16 vCPUs (AMD EPYC).", "rev-vdW-DF2 single points on 4 structures in the DFT code, with a search for lower electronic states (168 atoms): 2,443 s on 16 vCPUs (AMD EPYC).", "optB88-vdW single points on 4 structures in the DFT code, with a search for lower electronic states (168 atoms): 2,594 s on 16 vCPUs (Intel Xeon).", "RPBE single points on 4 structures in the DFT code, with a search for lower electronic states (168 atoms): 1,743 s on 16 vCPUs (AMD EPYC).", "r²SCAN+rVV10 force constants by finite differences in the DFT code, 5 runs (161 to 168 atoms): 2,004 to 10,863 s each on 16 vCPUs (AMD EPYC, Intel Xeon).", "r²SCAN+rVV10 force constants by finite differences in the DFT code (7 atoms): 118 s on 8 vCPUs (AMD EPYC)."]}